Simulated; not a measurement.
{"formula": "NH4Sm(C2O4)(SO4)·H2O", "space_group": "P2_1/c", "property": "relaxed structure and formation energy", "method": {"name": "r²SCAN+rVV10", "program": "our DFT code", "known_error": "On molecular and organic crystals with hydrogen in our tests, none with a Hubbard U, it put 14 formation energies 0.1 eV per atom below their measured enthalpies, and made volumes 5% too small, on average. Its competing phases and elements may have used any of our builds. Put on one zero, their energies agreed within 0.13 meV per atom in nine of ten, but about one magnetic run in fifty ended in another state."}, "notes": ["The hull is built from a list of measured and predicted phases of these elements, in the same method. Most of those were relaxed by a learned potential and then loosely by DFT, which in a few left the potential's cell as it was.", "The formation energy leaves out zero-point energy, which matters with so much hydrogen, and in our tests those of compounds rich in N–H bonds lay 0.06 to 0.19 eV per atom below their measured enthalpies.", "A label such as H1 counts that element's sites, in the structure's order.", "Sm is calculated as trivalent, with its 4f electrons held in the core, so their moment and levels are left out. Its PAW file is pslibrary's, regenerated with an added f projector that was set by agreement with VASP.", "Holding 4f in the core leaves false steps in formation energy from one lanthanide to the next. In our tests against measurement, and relative to La₂O₃, the sesquioxides in plain r²SCAN are bound too weakly by 0.4 eV for each Pr, 0.25 for Nd and 0.1 for Sm, and too strongly by up to 0.1 for Tb to Er and 0.2 for Tm. Gd's and Lu's, with 4f in the valence, are 0.15 and 0.2 too weak on that scale. The steps are smaller in alloys. The energy above the hull mostly cancels these steps. A frozen 4f shell overstates the lanthanides' contraction. In our r²SCAN tests against measured cells, insulators' volumes were typically 2% too large with Pr or Nd and 1 to 2% too small with Dy to Tm, against 0.5% too large with Y, La or Lu. Sm's empty 4f level may really lie below the conduction band, and narrow the gap.", "The gap in r²SCAN+rVV10 is usually too narrow, unless a real 4f level lies inside it."], "values": {"formation_energy_eV_per_atom": -1.512, "energy_above_hull_meV_per_atom": 13, "band_gap_eV": 3.93, "gap_is_direct": true, "least_direct_gap_eV": 3.93, "density_g_per_cm3": 3.2, "volume_Å3_per_atom": 9.63, "magnetic_order_without_4f_moments": "none", "dimensions_of_bonding": 3, "is_polar": false, "nearest_neighbours_Å": {"H–O": 0.97, "N–H": 1.02, "C–O": 1.25, "S–O": 1.47, "Sm–O": 2.37}, "neighbours": {"N": "4 H (1 at 1.02, 2 at 1.03 and 1 at 1.04 Å)", "H1": "1 N at 1.02 Å, facing 1 O at 2.27 Å (N–H···O 127°)", "H2": "1 N at 1.03 Å, facing 1 O at 2.11 Å (N–H···O 143°)", "H3": "1 O at 0.97 Å, facing 1 O at 1.83 Å (O–H···O 159°)", "H4 and H5": "1 N at 1.03 to 1.04 Å, facing 1 O at 1.76 to 1.96 Å (N–H···O 159 to 166°)", "H6": "1 O at 0.98 Å, facing 1 O at 1.74 Å (O–H···O 168°)", "Sm": "8 O at 2.37 to 2.46 Å", "C1 and C2": "2 O at 1.25 to 1.26 Å (126° apart) and 1 C at 1.53 Å", "S": "4 O (1 at 1.47, 2 at 1.48 and 1 at 1.49 Å)", "O1, O4 and O9": "1 S at 1.48 to 1.49 Å and 1 Sm at 2.37 Å", "O2": "2 H at 0.97 and 0.98 Å (105° apart) and 1 Sm at 2.40 Å", "O3, O5, O7 and O8": "1 C at 1.25 to 1.26 Å and 1 Sm at 2.42 to 2.46 Å", "O6": "1 S at 1.47 Å"}, "lowest_mixture_of_other_formulas": [{"formula": "NH4HCO3", "space_group": "Pccn", "share_of_atoms": 0.5, "formation_energy_eV_per_atom": -0.965, "structure_is_from": "the Materials Project"}, {"formula": "Sm(SO4)(OH)", "space_group": "P2_1/c", "share_of_atoms": 0.267, "formation_energy_eV_per_atom": -2.343, "structure_is_from": "the Materials Project"}, {"formula": "Sm2(CO3)3", "space_group": "I2_13", "share_of_atoms": 0.117, "formation_energy_eV_per_atom": -2.465, "structure_is_by_analogy": true}, {"formula": "CO2", "space_group": "Pa-3", "share_of_atoms": 0.075, "formation_energy_eV_per_atom": -1.384, "structure_is_from": "the Materials Project"}, {"formula": "H2O", "space_group": "R-3", "share_of_atoms": 0.025, "formation_energy_eV_per_atom": -1.067, "structure_is_from": "the Materials Project"}, {"formula": "S", "share_of_atoms": 0.017}], "energy_above_that_mixture_meV_per_atom": 13}, "structure": {"cell": {"a": 6.602, "b": 8.639, "c": 14.654, "beta": 112.88}, "sites": [["N", "4e", 0.038, 0.1511, 0.3054], ["H", "4e", 0.0337, 0.5915, 0.2592], ["H", "4e", 0.1497, 0.0801, 0.3565], ["H", "4e", 0.0364, 0.0323, 0.9208], ["H", "4e", 0.0825, 0.6823, 0.1691], ["H", "4e", 0.1152, 0.2455, 0.291], ["H", "4e", 0.2708, 0.0286, 0.9195], ["Sm", "4e", 0.3297, 0.2442, 0.5861], ["C", "4e", 0.3649, 0.5331, 0.7322], ["C", "4e", 0.4158, 0.0387, 0.7811], ["S", "4e", 0.2667, 0.6671, 0.0276], ["O", "4e", 0.0567, 0.7398, 0.9636], ["O", "4e", 0.1788, 0.084, 0.9476], ["O", "4e", 0.2171, 0.0489, 0.1704], ["O", "4e", 0.2549, 0.0014, 0.5043], ["O", "4e", 0.2704, 0.129, 0.727], ["O", "4e", 0.3071, 0.6893, 0.1328], ["O", "4e", 0.3494, 0.6072, 0.8024], ["O", "4e", 0.3978, 0.5503, 0.3457], ["O", "4e", 0.4475, 0.7394, 1.0072]], "relaxed_in": "r²SCAN+rVV10", "before_relaxation": {"source": "a calculated one from the Materials Project", "space_group": "P2_1/c", "cell": {"a": 6.672, "b": 8.804, "c": 15.268, "beta": 112.55}, "sites": [["N", "4e", 0.0328, 0.1549, 0.3067], ["H", "4e", 0.0072, 0.6745, 0.2642], ["H", "4e", 0.0296, 0.0396, 0.3171], ["H", "4e", 0.0554, 0.0264, 0.9299], ["H", "4e", 0.0788, 0.7042, 0.1692], ["H", "4e", 0.1874, 0.1947, 0.3433], ["H", "4e", 0.2908, 0.024, 0.9318], ["Sm", "4e", 0.3382, 0.2368, 0.5912], ["C", "4e", 0.3631, 0.5262, 0.7309], ["C", "4e", 0.4154, 0.03, 0.7789], ["S", "4e", 0.2593, 0.6659, 0.0227], ["O", "4e", 0.0462, 0.7303, 0.9594], ["O", "4e", 0.1954, 0.0793, 0.9569], ["O", "4e", 0.2183, 0.0581, 0.1727], ["O", "4e", 0.2556, 0.0025, 0.508], ["O", "4e", 0.2708, 0.1165, 0.7233], ["O", "4e", 0.3016, 0.7, 0.123], ["O", "4e", 0.3435, 0.6047, 0.7966], ["O", "4e", 0.3944, 0.5563, 0.3417], ["O", "4e", 0.4329, 0.7346, 0.9965]]}}, "notes_on_the_results": {"notes": ["DFT reaches this structure both by itself and after a learned potential has taken the relaxation's first steps. No distortion of lower symmetry was looked for, except any that an order of spins or orbitals brings, so the crystal may be unstable against one.", "Through its 8 O, Sm shares corners with 3 S. Through its 4 O, S shares corners with 3 Sm. That count leaves out N and C.", "The formation energy is relative to N₂ molecules, H₂ molecules, rhombohedral Sm, graphite, orthorhombic S₈ and O₂ molecules.", "No moments survive from a start with parallel spins.", "The band gap is direct, at Γ."]}, "run_times": {"relaxation_and_ground_state": ["The learned potential PET-OMat, first guess at the structure, which DFT may not use (80 atoms): 36 s on 4 vCPUs (AMD EPYC).", "Our DFT code, r²SCAN+rVV10 single point, 2 runs (80 atoms, 12 k-points, spin-polarised): 20 to 23 s each on 16 vCPUs (AMD EPYC).", "Our DFT code, r²SCAN+rVV10 relaxation, 5 runs (80 atoms): from 16 s (12 k-points, 3 steps) to 60 s (12 k-points, 16 steps) on 16 vCPUs (AMD EPYC), summing to 2.9 min.", "Our DFT code, r²SCAN+rVV10 single point with band energies, 3 runs (80 atoms, 18 k-points): from 13 s (bands at 9 k-points) to 43 s (bands at 62 k-points) on 16 vCPUs (AMD EPYC), summing to 79 s.", "Together these used 82 vCPU-minutes."]}}